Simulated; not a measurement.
{"formula": "NH4(HF)3F", "space_group": "R3c", "property": "orbital make-up of the electronic states", "method": {"name": "r²SCAN+rVV10, with Löwdin's projections of the states", "program": "our DFT code", "known_error": "In our tests on 61 crystals, our DFT code and VASP agreed within 0.05 eV on a centre and 1 point on a share nine times in ten, but another choice of orbitals often changes a share by 10 to 60% of itself, and typically moves a centre by 0.1 eV, or by 0.3 for an early metal's d and 0.7 for a metal's p."}, "notes": ["Our DFT code projects the states on free atoms' orbitals, made orthogonal by Löwdin's method, and our own script averages over energy, so counts and shares are approximate.", "A shell's centre is the mean energy of the middle 80% of its filled states, over all its element's atoms, and its marks are the means around their 10% and 90% points. Its count includes its share of the bonds, so a formally empty shell has one too.", "What a shell has below the lowest energy that is counted, as in the 2s bands of N, O and F, is left out, so its count can be short.", "Energies are from the valence-band top, and states are counted down to −12 eV. A shell may have gaps between its marks, so its centre is a mean and needn't be a level. Weight in a distant band can pull a mark far out, and the centre too.", "The shares of the highest filled and the lowest empty state are means over any states that are degenerate with them. Those within 0.3 eV can differ, since a flatter band nearby can outweigh that state.", "The rest of the states lies in shells that aren't named, such as most elements' outer s, or in no orbital, as between the atoms.", "The remaining notes are on the crystal's structure and ground state.", "In a crystal of molecules, the gap in r²SCAN+rVV10 was typically 35 to 45% narrower than by G₀W₀ in our tests."], "values": {"filled_shells": {"N 2p": {"electrons_per_atom": 4.2, "centre_eV": -4.25, "lower_mark_eV": -5.1, "upper_mark_eV": -2.0}, "H 1s": {"electrons_per_atom": 0.4, "centre_eV": -4.52, "lower_mark_eV": -5.2, "upper_mark_eV": -3.6}, "F 2p": {"electrons_per_atom": 5.6, "centre_eV": -1.12, "lower_mark_eV": -4.7, "upper_mark_eV": -0.1}}, "shares_within_0.3_eV_of_the_valence_band_top_percent": {"F 2p": 97, "N 2p": 3}, "shares_within_0.3_eV_of_the_conduction_band_bottom_percent": {"H 1s": 66, "F 2p": 3, "the rest": 32}, "shares_of_the_highest_filled_state_percent": {"F 2p": 97, "N 2p": 2}, "shares_of_the_lowest_empty_state_percent": {"H 1s": 66, "F 2p": 2, "the rest": 32}}, "structure": {"cell": {"a": 7.616, "c": 11.594}, "sites": [["N", "6a", 0, 0, 0], ["H", "6a", 0, 0, 0.0883], ["H", "18b", 0.0077, 0.1899, 0.2574], ["H", "18b", 0.0119, 0.1332, 0.9718], ["F", "6a", 0, 0, 0.2472], ["F", "18b", 0.0151, 0.3214, 0.266]], "relaxed_in": "r²SCAN+rVV10", "starting_structure": "a measured one from the Crystallography Open Database"}, "ground_state": {"method": "r²SCAN+rVV10", "program": "our DFT code", "energy_above_hull_meV_per_atom": 0, "magnetic_order": "none"}, "notes_on_the_results": {"notes": ["The remaining notes are on the crystal's structure and ground state.", "Its volume ends 8% smaller than in the measured structure from which it began. The calculation leaves out thermal and zero-point expansion."]}, "run_times": {"this_property": ["Our DFT code, r²SCAN+rVV10 single point with density of states (24 atoms, 5×5×5 k-mesh, 10×10×10 k-mesh for the density of states): 20 s on 16 vCPUs (AMD EPYC)."]}}